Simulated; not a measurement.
{"formula": "Ca2PbSe3", "space_group": "Immm", "property": "electric field gradients and quadrupole couplings", "method": {"name": "r²SCAN+rVV10", "program": "dft", "known_error": "In our tests on 74 crystals, 83 quadrupole couplings of various elements lay typically 10% from the measured ones, and within 25% four times in five, though small ones can be far off."}, "notes": ["The gradients are for atoms at rest. Vzz is the tensor's principal value of largest size. A coupling is the size of eQVzz/h, for the isotope's tabulated quadrupole moment Q (Stone, IAEA, INDC(NDS)-0833, 2021). A site's number counts its element's sites in the structure's order.", "Spin–orbit coupling is left out, which can move the gradients at and beside Pb. In our tests it moved some heavy elements' by next to nothing, and Bi's in Bi₂Se₃ by over half.", "We haven't compared a gradient at Pb with measurement, so the known error doesn't cover it.", "The remaining notes are on the crystal's structure and ground state.", "The gap in r²SCAN+rVV10 is typically 20 to 30% too narrow, by our tests.", "With spin–orbit coupling a gap in r²SCAN+rVV10 is usually too narrow, so it needn't be nearer the real one than the gap without."], "values": {"sites": {"Ca": {"Vzz_1e21_V_per_m2": 0.31, "asymmetry": 0.44, "Vzz_axis": "along b (towards a neighbouring Se)", "isotope": "43Ca", "quadrupole_coupling_size_MHz": 0.303, "highest_NQR_line_MHz": 0.064}, "Pb": {"Vzz_1e21_V_per_m2": -8.97, "asymmetry": 0.02}, "Se1": {"Vzz_1e21_V_per_m2": 11.9, "asymmetry": 0.14}, "Se2": {"Vzz_1e21_V_per_m2": -5.1, "asymmetry": 0.58}}}, "structure": {"cell": {"a": 4.227, "b": 6.005, "c": 12.77}, "sites": [["Ca", "4i", 0, 0, 0.3348], ["Pb", "2a", 0, 0, 0], ["Se", "2d", 0.5, 0, 0.5], ["Se", "4j", 0.5, 0, 0.174]], "relaxed_in": "r²SCAN+rVV10", "starting_structure": "a calculated one from the Alexandria database"}, "ground_state": {"method": "r²SCAN+rVV10", "program": "dft", "energy_above_hull_meV_per_atom": 17, "magnetic_order": "none"}, "run_times": {"this_property": ["r²SCAN+rVV10 single point with electric field gradients (6 atoms, 243 k-points): 19 s on 4 vCPUs (Intel Xeon)."]}}